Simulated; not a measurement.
{"formula": "Ba2MgIn3Al4", "space_group": "P-4m2", "property": "orbital make-up of the electronic states", "method": {"name": "r²SCAN, with Löwdin's projections of the states", "program": "our DFT code", "known_error": "In our tests on 61 crystals, our DFT code and VASP agreed within 0.05 eV on a centre and 1 point on a share nine times in ten, but another choice of orbitals often changes a share by 10 to 60% of itself, and typically moves a centre by 0.1 eV, or by 0.3 for an early metal's d and 0.7 for a metal's p."}, "notes": ["Our DFT code projects the states on free atoms' orbitals, made orthogonal by Löwdin's method, and our own script averages over energy, so counts and shares are approximate.", "A shell's centre is the mean energy of the middle 80% of its filled states, over all its element's atoms, and its marks are the means around their 10% and 90% points. Its count includes its share of the bonds, so a formally empty shell has one too.", "Energies are from the Fermi level, and states are counted down to −17 eV. A shell may have gaps between its marks, so its centre is a mean and needn't be a level. Weight in a distant band can pull a mark far out, and the centre too.", "Densities of states are of both spins, and are converged to about 5%, except beside narrow peaks and in dips. Those at the Fermi level are averaged over about 0.1 eV, so beside a steep edge they take in its tail.", "The rest of the states lies in shells that aren't named, such as most elements' outer s, or in no orbital, as between the atoms. Most metals' empty p shells aren't projected on, so their neighbours' counts and shares take in part of that weight.", "The empty d shell of Ba is projected on for the shares, and not for the counts.", "The d shell of Ba is wide enough to take in part of the neighbours' states, so its weight at the Fermi level can be too high.", "These states are calculated without spin–orbit coupling, which would split Ba 5p and In 5p."], "values": {"filled_shells": {"Ba 5p": {"electrons_per_atom": 6.0, "centre_eV": -13.84, "lower_mark_eV": -14.0, "upper_mark_eV": -13.2}, "In 5s": {"electrons_per_atom": 1.1, "centre_eV": -6.14, "lower_mark_eV": -8.2, "upper_mark_eV": -2.8}, "In 5p": {"electrons_per_atom": 2.5, "centre_eV": -2.8, "lower_mark_eV": -6.6, "upper_mark_eV": -0.8}, "Al 3p": {"electrons_per_atom": 2.4, "centre_eV": -2.59, "lower_mark_eV": -7.4, "upper_mark_eV": -0.6}}, "states_at_the_fermi_level_per_eV_per_atom": 0.26, "mean_states_per_eV_per_atom_in_ranges_from_the_fermi_level": {"−1.5 to 0 eV": 0.44, "−0.3 to 0 eV": 0.23, "0 to 0.3 eV": 0.28, "0 to 1.5 eV": 0.38}, "shares_at_the_fermi_level_percent": {"Al 3p": 41, "Ba 5d": 22, "In 5p": 18, "In 5s": 3, "the rest": 16}, "states_at_the_fermi_level_per_eV_per_atom_of_its_element": {"Ba 5d": 0.28, "In 5s": 0.022, "In 5p": 0.15, "Al 3p": 0.26}}, "structure": {"cell": {"a": 4.732, "c": 11.861}, "sites": [["Ba", "2g", 0, 0.5, 0.2553], ["Mg", "1a", 0, 0, 0], ["In", "1b", 0.5, 0.5, 0], ["In", "2g", 0, 0.5, 0.6315], ["Al", "1c", 0.5, 0.5, 0.5], ["Al", "1d", 0, 0, 0.5], ["Al", "2g", 0, 0.5, 0.8643]], "relaxed_in": "r²SCAN", "starting_structure": "a calculated one from the Alexandria database"}, "ground_state": {"method": "r²SCAN", "program": "our DFT code", "energy_above_hull_meV_per_atom": 46, "magnetic_order": "none"}, "notes_on_the_results": {"notes": ["Within 1.5 eV of the Fermi level the density of states, per eV and atom and averaged over about 0.1 eV, is highest (0.64) at −1.10 eV. Within 1.5 eV of the Fermi level it is lowest (0.13) at +0.35 eV."]}, "run_times": {"this_property": ["Our DFT code, r²SCAN single point with density of states, 2 runs (10 atoms, 192 k-points, 1,176-point k-mesh for the density of states): 26 to 34 s each on 16 vCPUs (AMD EPYC).", "Of these, the runs added for the analysis of the shells (methods run: r²SCAN) used 6.9 vCPU-minutes.", "Of these, the runs added for the analysis of the Fermi level (methods run: r²SCAN) used 9.1 vCPU-minutes.", "A calculation may also rest on runs that weren't added for it."]}}